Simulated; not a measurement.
{"series": "A molecule breaks one of a surface atom's bonds (the proton's relay: none; the surface: β-Si₃N₄(0001) with 6.0 NH₂ and 6.0 NH per nm²; the site: 1; the bond: to Cl; the atom's end groups: Cl; the atom's bonds to the solid: 3)", "what_changes": "the etchant", "about": "These values are gathered from the members' own records, and the series may have further members that aren't given here. A pair of members is compared in the methods that have both. The methods disagree on it if two put it in opposite orders, each by more than any stated margin, and it's otherwise too close to tell if one is within that margin. Signs are counted likewise. A percentage is null where the mean size is within the margin. Agreement between methods doesn't show that they're right.", "quantities": [{"quantity": "the barrier from the lowest earlier minimum on the surface to the saddle, in eV", "methods_and_checks": ["Plane-wave PAW DFT on slabs in VASP 6.6.1, with no zero-point terms. A learned potential proposed the structures, r²SCAN+rVV10 converged them, and any other method is a single point on those. Where 17 saddles from the same search were set against experiments, mostly for small molecules on silicon and metals, r²SCAN+rVV10's energy from the gas was off by 0.38 eV on average (70% of their mean size), and too low in 16. Against seven measured activation energies of eliminations from silanes, halodisilanes and germanes in the gas, r²SCAN+rVV10 with zero-point terms was off by 0.18 eV on average (8%), and missed our mark on the changes between like reactions (0.28 eV off, or about 100% of their mean size). On those molecules ωB97M-V (7%) and CCSD(T) (5%) met our marks. The highest step of one atom's removal didn't predict the measured activation energies of eight whole etches of Si and SiO₂, and missed our mark. Three of those, all by halogens or their atoms, had a stage for which no path to a stable product was found, and the other five were off by 0.8 eV on average (about 80%). These checks, and any counts of repeated searches, are from calculations in our DFT code, another code. The quickest 26 of 28 steps that were searched afresh in both codes had the same sort of outcome, though in one a search found only a part of the path. Their r²SCAN+rVV10 barriers and other energies differed by a mean 0.018 eV (under 2%), and by at most 0.05 eV but for two reaction energies (0.13 and 0.28 eV), whose searches probably found different products. The other 2 weren't compared. RPBE has no dispersion term, so can put a state that dispersion binds, as it does a large adsorbed molecule, far too high. The methods' agreement is therefore also counted without it. A value “on a cluster” is a hybrid's on the slab, corrected to the named method on a cluster that is cut from it, and so isn't independent of that hybrid's."], "members": [{"member": "HF", "note": "Its own record lists a doubt. It counts from an adsorbed form off the path, in which the gas lies 5.2 Å from the nearest of the surface's reacting atoms, and 0.30 eV of it in r²SCAN+rVV10 is only the rise from there to the path's start.", "r²SCAN+rVV10": 1.74, "CCSD(T) on a cluster": 2.08, "HSE06-D3(BJ)": 1.85, "rev-vdW-DF2": 1.63, "RPBE": 1.53, "ωB97M-V on a cluster": 1.9}, {"member": "H₂O", "note": "Its own record lists a doubt. A proton is held on the way by the surface's own N, so the surface helps this path as a base or a relay would. ", "r²SCAN+rVV10": 1.43, "HSE06-D3(BJ)": 1.46, "rev-vdW-DF2": 1.35, "RPBE": 1.79}], "agreement": {"margin": 0.03, "all methods but CCSD(T) on a cluster and RPBE and ωB97M-V on a cluster": {"on_each_member's_sign": {"agree": 2, "disagree": 0}, "on_each_pair's_order": {"agree": 1, "disagree": 0}}, "all methods": {"on_each_member's_sign": {"agree": 2, "disagree": 0}, "on_each_pair's_order": {"agree": 0, "disagree": 1}}, "HSE06-D3(BJ) against r²SCAN+rVV10": {"on_each_member's_sign": {"agree": 2, "disagree": 0}, "on_each_pair's_order": {"agree": 1, "disagree": 0}, "mean_difference": 0.07, "mean_absolute_difference_as_percent_of_the_mean_size": 4.4, "mean_absolute_difference_in_changes_between_members_as_percent_of_their_mean_size": 25.8}, "rev-vdW-DF2 against r²SCAN+rVV10": {"on_each_member's_sign": {"agree": 2, "disagree": 0}, "on_each_pair's_order": {"agree": 1, "disagree": 0}, "mean_difference": -0.095, "mean_absolute_difference_as_percent_of_the_mean_size": 6.0, "mean_absolute_difference_in_changes_between_members_as_percent_of_their_mean_size": 9.7}, "RPBE against r²SCAN+rVV10": {"on_each_member's_sign": {"agree": 2, "disagree": 0}, "on_each_pair's_order": {"agree": 0, "disagree": 1}, "mean_difference": 0.075, "mean_absolute_difference_as_percent_of_the_mean_size": 18.0, "mean_absolute_difference_in_changes_between_members_as_percent_of_their_mean_size": 183.9}}}, {"quantity": "the largest rise on the whole way from the reactants to the products, any desorption included, in eV", "methods_and_checks": ["Plane-wave PAW DFT on slabs in VASP 6.6.1, with no zero-point terms. A learned potential proposed the structures, r²SCAN+rVV10 converged them, and any other method is a single point on those. Where 17 saddles from the same search were set against experiments, mostly for small molecules on silicon and metals, r²SCAN+rVV10's energy from the gas was off by 0.38 eV on average (70% of their mean size), and too low in 16. Against seven measured activation energies of eliminations from silanes, halodisilanes and germanes in the gas, r²SCAN+rVV10 with zero-point terms was off by 0.18 eV on average (8%), and missed our mark on the changes between like reactions (0.28 eV off, or about 100% of their mean size). On those molecules ωB97M-V (7%) and CCSD(T) (5%) met our marks. The highest step of one atom's removal didn't predict the measured activation energies of eight whole etches of Si and SiO₂, and missed our mark. Three of those, all by halogens or their atoms, had a stage for which no path to a stable product was found, and the other five were off by 0.8 eV on average (about 80%). These checks, and any counts of repeated searches, are from calculations in our DFT code, another code. The quickest 26 of 28 steps that were searched afresh in both codes had the same sort of outcome, though in one a search found only a part of the path. Their r²SCAN+rVV10 barriers and other energies differed by a mean 0.018 eV (under 2%), and by at most 0.05 eV but for two reaction energies (0.13 and 0.28 eV), whose searches probably found different products. The other 2 weren't compared. RPBE has no dispersion term, so can put a state that dispersion binds, as it does a large adsorbed molecule, far too high. The methods' agreement is therefore also counted without it. A value “on a cluster” is a hybrid's on the slab, corrected to the named method on a cluster that is cut from it, and so isn't independent of that hybrid's."], "members": [{"member": "HF", "note": "Its own record lists a doubt. It counts from an adsorbed form off the path, in which the gas lies 5.2 Å from the nearest of the surface's reacting atoms, and 0.30 eV of it in r²SCAN+rVV10 is only the rise from there to the path's start.", "r²SCAN+rVV10": 1.74, "CCSD(T) on a cluster": 2.08, "HSE06-D3(BJ)": 1.85, "rev-vdW-DF2": 1.63, "RPBE": 1.53, "ωB97M-V on a cluster": 1.9}, {"member": "H₂O", "note": "Its own record lists a doubt. A proton is held on the way by the surface's own N, so the surface helps this path as a base or a relay would. ", "r²SCAN+rVV10": 1.43, "HSE06-D3(BJ)": 1.46, "rev-vdW-DF2": 1.35, "RPBE": 1.79}], "agreement": {"margin": 0.03, "all methods but CCSD(T) on a cluster and RPBE and ωB97M-V on a cluster": {"on_each_member's_sign": {"agree": 2, "disagree": 0}, "on_each_pair's_order": {"agree": 1, "disagree": 0}}, "all methods": {"on_each_member's_sign": {"agree": 2, "disagree": 0}, "on_each_pair's_order": {"agree": 0, "disagree": 1}}, "HSE06-D3(BJ) against r²SCAN+rVV10": {"on_each_member's_sign": {"agree": 2, "disagree": 0}, "on_each_pair's_order": {"agree": 1, "disagree": 0}, "mean_difference": 0.07, "mean_absolute_difference_as_percent_of_the_mean_size": 4.4, "mean_absolute_difference_in_changes_between_members_as_percent_of_their_mean_size": 25.8}, "rev-vdW-DF2 against r²SCAN+rVV10": {"on_each_member's_sign": {"agree": 2, "disagree": 0}, "on_each_pair's_order": {"agree": 1, "disagree": 0}, "mean_difference": -0.095, "mean_absolute_difference_as_percent_of_the_mean_size": 6.0, "mean_absolute_difference_in_changes_between_members_as_percent_of_their_mean_size": 9.7}, "RPBE against r²SCAN+rVV10": {"on_each_member's_sign": {"agree": 2, "disagree": 0}, "on_each_pair's_order": {"agree": 0, "disagree": 1}, "mean_difference": 0.075, "mean_absolute_difference_as_percent_of_the_mean_size": 18.0, "mean_absolute_difference_in_changes_between_members_as_percent_of_their_mean_size": 183.9}}}, {"quantity": "the saddle's energy from the gas, in eV", "methods_and_checks": ["Plane-wave PAW DFT on slabs in VASP 6.6.1, with no zero-point terms. A learned potential proposed the structures, r²SCAN+rVV10 converged them, and any other method is a single point on those. Where 17 saddles from the same search were set against experiments, mostly for small molecules on silicon and metals, r²SCAN+rVV10's energy from the gas was off by 0.38 eV on average (70% of their mean size), and too low in 16. Against seven measured activation energies of eliminations from silanes, halodisilanes and germanes in the gas, r²SCAN+rVV10 with zero-point terms was off by 0.18 eV on average (8%), and missed our mark on the changes between like reactions (0.28 eV off, or about 100% of their mean size). On those molecules ωB97M-V (7%) and CCSD(T) (5%) met our marks. The highest step of one atom's removal didn't predict the measured activation energies of eight whole etches of Si and SiO₂, and missed our mark. Three of those, all by halogens or their atoms, had a stage for which no path to a stable product was found, and the other five were off by 0.8 eV on average (about 80%). These checks, and any counts of repeated searches, are from calculations in our DFT code, another code. The quickest 26 of 28 steps that were searched afresh in both codes had the same sort of outcome, though in one a search found only a part of the path. Their r²SCAN+rVV10 barriers and other energies differed by a mean 0.018 eV (under 2%), and by at most 0.05 eV but for two reaction energies (0.13 and 0.28 eV), whose searches probably found different products. The other 2 weren't compared. RPBE has no dispersion term, so can put a state that dispersion binds, as it does a large adsorbed molecule, far too high. The methods' agreement is therefore also counted without it. A value “on a cluster” is a hybrid's on the slab, corrected to the named method on a cluster that is cut from it, and so isn't independent of that hybrid's."], "members": [{"member": "HF", "note": "Its own record lists a doubt.", "r²SCAN+rVV10": 0.92, "CCSD(T) on a cluster": 1.32, "HSE06-D3(BJ)": 1.09, "rev-vdW-DF2": 0.86, "RPBE": 1.05, "ωB97M-V on a cluster": 1.12}, {"member": "H₂O", "note": "Its own record lists a doubt. A proton is held on the way by the surface's own N, so the surface helps this path as a base or a relay would. ", "r²SCAN+rVV10": 0.88, "CCSD(T) on a cluster": 1.11, "HSE06-D3(BJ)": 0.98, "rev-vdW-DF2": 0.89, "RPBE": 1.73, "ωB97M-V on a cluster": 1.04}], "agreement": {"margin": 0.03, "all methods but CCSD(T) on a cluster and RPBE and ωB97M-V on a cluster": {"on_each_member's_sign": {"agree": 2, "disagree": 0}, "on_each_pair's_order": {"agree": 0, "disagree": 0, "too_close_to_tell": 1}}, "all methods": {"on_each_member's_sign": {"agree": 2, "disagree": 0}, "on_each_pair's_order": {"agree": 0, "disagree": 1}}, "HSE06-D3(BJ) against r²SCAN+rVV10": {"on_each_member's_sign": {"agree": 2, "disagree": 0}, "on_each_pair's_order": {"agree": 1, "disagree": 0}, "mean_difference": 0.135, "mean_absolute_difference_as_percent_of_the_mean_size": 15.0, "mean_absolute_difference_in_changes_between_members_as_percent_of_their_mean_size": 175.0}, "rev-vdW-DF2 against r²SCAN+rVV10": {"on_each_member's_sign": {"agree": 2, "disagree": 0}, "on_each_pair's_order": {"agree": 0, "disagree": 0, "too_close_to_tell": 1}, "mean_difference": -0.025, "mean_absolute_difference_as_percent_of_the_mean_size": 3.9, "mean_absolute_difference_in_changes_between_members_as_percent_of_their_mean_size": 175.0}, "CCSD(T) on a cluster against r²SCAN+rVV10": {"on_each_member's_sign": {"agree": 2, "disagree": 0}, "on_each_pair's_order": {"agree": 1, "disagree": 0}, "mean_difference": 0.315, "mean_absolute_difference_as_percent_of_the_mean_size": 35.0, "mean_absolute_difference_in_changes_between_members_as_percent_of_their_mean_size": 425.0}, "RPBE against r²SCAN+rVV10": {"on_each_member's_sign": {"agree": 2, "disagree": 0}, "on_each_pair's_order": {"agree": 0, "disagree": 1}, "mean_difference": 0.49, "mean_absolute_difference_as_percent_of_the_mean_size": 54.4, "mean_absolute_difference_in_changes_between_members_as_percent_of_their_mean_size": 1800.0}, "ωB97M-V on a cluster against r²SCAN+rVV10": {"on_each_member's_sign": {"agree": 2, "disagree": 0}, "on_each_pair's_order": {"agree": 1, "disagree": 0}, "mean_difference": 0.18, "mean_absolute_difference_as_percent_of_the_mean_size": 20.0, "mean_absolute_difference_in_changes_between_members_as_percent_of_their_mean_size": 100.0}}}, {"quantity": "the adsorption energy, in eV", "methods_and_checks": ["Plane-wave PAW DFT on slabs in VASP 6.6.1, with no zero-point terms. A learned potential proposed the structures, r²SCAN+rVV10 converged them, and any other method is a single point on those. Where 17 saddles from the same search were set against experiments, mostly for small molecules on silicon and metals, r²SCAN+rVV10's energy from the gas was off by 0.38 eV on average (70% of their mean size), and too low in 16. Against seven measured activation energies of eliminations from silanes, halodisilanes and germanes in the gas, r²SCAN+rVV10 with zero-point terms was off by 0.18 eV on average (8%), and missed our mark on the changes between like reactions (0.28 eV off, or about 100% of their mean size). On those molecules ωB97M-V (7%) and CCSD(T) (5%) met our marks. The highest step of one atom's removal didn't predict the measured activation energies of eight whole etches of Si and SiO₂, and missed our mark. Three of those, all by halogens or their atoms, had a stage for which no path to a stable product was found, and the other five were off by 0.8 eV on average (about 80%). These checks, and any counts of repeated searches, are from calculations in our DFT code, another code. The quickest 26 of 28 steps that were searched afresh in both codes had the same sort of outcome, though in one a search found only a part of the path. Their r²SCAN+rVV10 barriers and other energies differed by a mean 0.018 eV (under 2%), and by at most 0.05 eV but for two reaction energies (0.13 and 0.28 eV), whose searches probably found different products. The other 2 weren't compared. RPBE has no dispersion term, so can put a state that dispersion binds, as it does a large adsorbed molecule, far too high. The methods' agreement is therefore also counted without it. A value “on a cluster” is a hybrid's on the slab, corrected to the named method on a cluster that is cut from it, and so isn't independent of that hybrid's."], "members": [{"member": "HF", "note": "Its own record lists a doubt.", "r²SCAN+rVV10": -0.82, "CCSD(T) on a cluster": -0.76, "HSE06-D3(BJ)": -0.76, "rev-vdW-DF2": -0.77, "RPBE": -0.47, "ωB97M-V on a cluster": -0.77}, {"member": "H₂O", "note": "Its own record lists a doubt.", "r²SCAN+rVV10": -0.55, "HSE06-D3(BJ)": -0.48, "rev-vdW-DF2": -0.46, "RPBE": -0.05}], "agreement": {"margin": 0.03, "all methods but CCSD(T) on a cluster and RPBE and ωB97M-V on a cluster": {"on_each_member's_sign": {"agree": 2, "disagree": 0}, "on_each_pair's_order": {"agree": 1, "disagree": 0}}, "all methods": {"on_each_member's_sign": {"agree": 2, "disagree": 0}, "on_each_pair's_order": {"agree": 1, "disagree": 0}}, "HSE06-D3(BJ) against r²SCAN+rVV10": {"on_each_member's_sign": {"agree": 2, "disagree": 0}, "on_each_pair's_order": {"agree": 1, "disagree": 0}, "mean_difference": 0.065, "mean_absolute_difference_as_percent_of_the_mean_size": 9.5, "mean_absolute_difference_in_changes_between_members_as_percent_of_their_mean_size": 3.7}, "rev-vdW-DF2 against r²SCAN+rVV10": {"on_each_member's_sign": {"agree": 2, "disagree": 0}, "on_each_pair's_order": {"agree": 1, "disagree": 0}, "mean_difference": 0.07, "mean_absolute_difference_as_percent_of_the_mean_size": 10.2, "mean_absolute_difference_in_changes_between_members_as_percent_of_their_mean_size": 14.8}, "RPBE against r²SCAN+rVV10": {"on_each_member's_sign": {"agree": 2, "disagree": 0}, "on_each_pair's_order": {"agree": 1, "disagree": 0}, "mean_difference": 0.425, "mean_absolute_difference_as_percent_of_the_mean_size": 62.0, "mean_absolute_difference_in_changes_between_members_as_percent_of_their_mean_size": 55.6}}}, {"quantity": "the reaction energy, in eV", "methods_and_checks": ["Plane-wave PAW DFT on slabs in VASP 6.6.1, with no zero-point terms. A learned potential proposed the structures, r²SCAN+rVV10 converged them, and any other method is a single point on those. Where 17 saddles from the same search were set against experiments, mostly for small molecules on silicon and metals, r²SCAN+rVV10's energy from the gas was off by 0.38 eV on average (70% of their mean size), and too low in 16. Against seven measured activation energies of eliminations from silanes, halodisilanes and germanes in the gas, r²SCAN+rVV10 with zero-point terms was off by 0.18 eV on average (8%), and missed our mark on the changes between like reactions (0.28 eV off, or about 100% of their mean size). On those molecules ωB97M-V (7%) and CCSD(T) (5%) met our marks. The highest step of one atom's removal didn't predict the measured activation energies of eight whole etches of Si and SiO₂, and missed our mark. Three of those, all by halogens or their atoms, had a stage for which no path to a stable product was found, and the other five were off by 0.8 eV on average (about 80%). These checks, and any counts of repeated searches, are from calculations in our DFT code, another code. The quickest 26 of 28 steps that were searched afresh in both codes had the same sort of outcome, though in one a search found only a part of the path. Their r²SCAN+rVV10 barriers and other energies differed by a mean 0.018 eV (under 2%), and by at most 0.05 eV but for two reaction energies (0.13 and 0.28 eV), whose searches probably found different products. The other 2 weren't compared. RPBE has no dispersion term, so can put a state that dispersion binds, as it does a large adsorbed molecule, far too high. The methods' agreement is therefore also counted without it. A value “on a cluster” is a hybrid's on the slab, corrected to the named method on a cluster that is cut from it, and so isn't independent of that hybrid's."], "members": [{"member": "HF", "note": "Its own record lists a doubt.", "r²SCAN+rVV10": -0.58, "CCSD(T) on a cluster": -0.53, "HSE06-D3(BJ)": -0.42, "rev-vdW-DF2": -0.5, "RPBE": -0.68, "ωB97M-V on a cluster": -0.5}, {"member": "H₂O", "note": "Its own record lists a doubt.", "r²SCAN+rVV10": -0.31, "CCSD(T) on a cluster": -0.29, "HSE06-D3(BJ)": -0.21, "rev-vdW-DF2": -0.27, "RPBE": -0.29, "ωB97M-V on a cluster": -0.24}], "agreement": {"margin": 0.03, "all methods but CCSD(T) on a cluster and RPBE and ωB97M-V on a cluster": {"on_each_member's_sign": {"agree": 2, "disagree": 0}, "on_each_pair's_order": {"agree": 1, "disagree": 0}}, "all methods": {"on_each_member's_sign": {"agree": 2, "disagree": 0}, "on_each_pair's_order": {"agree": 1, "disagree": 0}}, "HSE06-D3(BJ) against r²SCAN+rVV10": {"on_each_member's_sign": {"agree": 2, "disagree": 0}, "on_each_pair's_order": {"agree": 1, "disagree": 0}, "mean_difference": 0.13, "mean_absolute_difference_as_percent_of_the_mean_size": 29.2, "mean_absolute_difference_in_changes_between_members_as_percent_of_their_mean_size": 22.2}, "rev-vdW-DF2 against r²SCAN+rVV10": {"on_each_member's_sign": {"agree": 2, "disagree": 0}, "on_each_pair's_order": {"agree": 1, "disagree": 0}, "mean_difference": 0.06, "mean_absolute_difference_as_percent_of_the_mean_size": 13.5, "mean_absolute_difference_in_changes_between_members_as_percent_of_their_mean_size": 14.8}, "CCSD(T) on a cluster against r²SCAN+rVV10": {"on_each_member's_sign": {"agree": 2, "disagree": 0}, "on_each_pair's_order": {"agree": 1, "disagree": 0}, "mean_difference": 0.035, "mean_absolute_difference_as_percent_of_the_mean_size": 7.9, "mean_absolute_difference_in_changes_between_members_as_percent_of_their_mean_size": 11.1}, "RPBE against r²SCAN+rVV10": {"on_each_member's_sign": {"agree": 2, "disagree": 0}, "on_each_pair's_order": {"agree": 1, "disagree": 0}, "mean_difference": -0.04, "mean_absolute_difference_as_percent_of_the_mean_size": 13.5, "mean_absolute_difference_in_changes_between_members_as_percent_of_their_mean_size": 44.4}, "ωB97M-V on a cluster against r²SCAN+rVV10": {"on_each_member's_sign": {"agree": 2, "disagree": 0}, "on_each_pair's_order": {"agree": 1, "disagree": 0}, "mean_difference": 0.075, "mean_absolute_difference_as_percent_of_the_mean_size": 16.9, "mean_absolute_difference_in_changes_between_members_as_percent_of_their_mean_size": 3.7}}}]}